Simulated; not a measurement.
{"formula": "PdGa8", "space_group": "I4/mmm", "property": "electric field gradients and quadrupole couplings", "method": {"name": "r²SCAN", "program": "our DFT code", "known_error": "In our tests on 74 crystals, 83 quadrupole couplings of various elements lay typically 10% from the measured ones, and within 25% four times in five, though small ones can be far off."}, "notes": ["The gradients are for atoms at rest. Vzz is the tensor's principal value of largest size. A coupling is the size of eQVzz/h, for the isotope's tabulated quadrupole moment Q (Stone, IAEA, INDC(NDS)-0833, 2021). A site's number counts its element's sites in the structure's order.", "The gradient at Pd is what is left of large parts that cancel. In our repeats of gradients over 0.3 × 10²¹ V/m² that passed our other checks, our DFT code's and VASP's sizes differed by over a quarter at 3 of 36 sites of Pd and 12 of 55 of Pt."], "caution": "Some of these results are doubtful; see the notes after them.", "values": {"sites": {"Pd": {"Vzz_1e21_V_per_m2": -7.71, "asymmetry": 0.0, "isotope": "105Pd", "quadrupole_coupling_size_MHz": 123, "highest_NQR_line_MHz": 36.9}, "Ga1": {"Vzz_1e21_V_per_m2": 2.15, "asymmetry": 0.88, "Vzz_axis": "at right angles to c", "isotope": "69Ga", "quadrupole_coupling_size_MHz": 8.88, "highest_NQR_line_MHz": 4.98}, "Ga2": {"Vzz_1e21_V_per_m2": -3.03, "asymmetry": 0.17, "Vzz_axis": "along c (towards a neighbouring Ga)", "isotope": "69Ga", "quadrupole_coupling_size_MHz": 12.5, "highest_NQR_line_MHz": 6.3}}}, "structure": {"cell": {"a": 10.85, "c": 2.706}, "sites": [["Pd", "2a", 0, 0, 0], ["Ga", "8h", 0.3477, 0.3477, 0], ["Ga", "8i", 0.3321, 0, 0]], "relaxed_in": "r²SCAN", "starting_structure": "a calculated one from the Alexandria database"}, "ground_state": {"method": "r²SCAN", "program": "our DFT code", "energy_above_hull_meV_per_atom": 187, "magnetic_order": "none"}, "notes_on_the_results": {"notes": ["At Ga1, a coarser mesh of k-points changes the gradient by 7%.", "By Löwdin's projections, Ga1's p orbital along the axis of Vzz holds 0.57 electrons, and the two across it 0.63 each on average; Ga2's p orbital along the axis of Vzz holds 0.65 electrons, and the two across it 0.58 each on average. These counts move charge from anions to cations, so they compare only between sites with like neighbours, and to about 0.03 electron. In our tests an imbalance of under 0.2 electron followed the gradient poorly.", "At Pd, a coarser mesh of k-points may change the gradient by up to a quarter, or by 0.04 × 10²¹ V/m² where it is small.", "Where the asymmetry is near 1, Vzz's sign and axis say little."]}, "run_times": {"this_property": ["Our DFT code, r²SCAN single point with electric field gradients, 2 runs (9 atoms): 11 s (1,536 k-points) and 37 s (2,560 k-points) on 16 vCPUs (Intel Xeon).", "Our DFT code, r²SCAN single point (9 atoms, 648 k-points): 26 s on 4 vCPUs (Intel Xeon).", "Together these used 15 vCPU-minutes."]}}